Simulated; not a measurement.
{"subject": "Diffusion of Ta along the Σ9 (114)[1-10] symmetric tilt boundary of Ir (fcc)", "series": ["Solutes and the host's own atoms diffusing along the Σ9 (114)[1-10] symmetric tilt boundary of Ir (fcc), in which the moving element changes", "Diffusion of Ta along grain boundaries of Ir (fcc), in which the boundary changes", "Diffusion of Ta along the Σ9 (114)[1-10] symmetric tilt boundary of metals, in which the host changes"], "method": "Plane-wave PAW r²SCAN, at a cutoff of 570 eV, with no spin–orbit coupling, zero-point energy, tunnelling or entropy. The periodic cell has 200 sites and one defect, 10.9 Å from its images. Its size is fixed, as are the atoms at its second boundary, 11.6 Å away. The perfect crystal's cell has 108 sites, and meshes that are about as dense. A learned potential proposed the defect's forms and the hops between them, some of several atoms at once, within about 4.5 Å of the boundary. An optimiser of ours then relaxed on r²SCAN's forces the forms that might be lowest, and the forms and saddles of the lowest routes, aiming at 0.03 eV/Å, on 4 k-points and with a Gaussian smearing of 0.25 eV. Those runs had no spin. It passed by those of the host's hops that the potential, corrected by the case's DFT results, put about 0.3 eV or more under their route's top. Hops in which atoms pass from site to site in a ring round the cell were left out. Each relaxed hop was traced from end to end, in steps that move no atom by more than about 1 Å, so a short one may have no points but its ends and its top. No frequencies were calculated. Each energy is a single point on 21 k-points, with a search for lower electronic states, extrapolated from a smearing of 0.15 eV. There the program solves a few k-points and interpolates to the rest, and the search's trials take a coarser mesh. The other methods are such single points on r²SCAN's deciding structures, on 21 k-points, scaled to their own volume of Ir: PBEsol (330 eV, lengths × 0.9959) and RPBE (330 eV, lengths × 1.011). Lengths, charges and moments are r²SCAN's. A route is a chain of hops that carries Ta on without end, at least partly along the named direction, and its migration barrier is its highest point over that defect's lowest form. A guest and its vacancy or extra atom travel together, within about half the cell's width, so routes on which they part are left out. Each activation energy counts from the lowest state in its own cell, so where the boundary binds the mover it can have a higher one than the crystal and still carry more. An activation energy adds the cost of forming that defect from the lowest state of Ta in the same cell, with the host's atoms taken from or given to the perfect crystal.", "known_errors": "In random cases without a gap, a second search, twice as hard and on another potential, changed the easiest direction's value by 0.03 eV on average (2% of the mean value), and by over 0.1 eV in 4 of 32, and the other direction's by 0.02 eV on average (1% of the mean value), and by over 0.1 eV in 3 of 32. In tests, mostly of metals' grain boundaries, a new search in a cell of about twice the area changed the easiest direction's value by 0.15 eV on average (8% of the mean value), and by over 0.1 eV in 7 of 12, and the other direction's by 0.13 eV on average (6% of the mean value), and by over 0.1 eV in 3 of 11. One ordered boundary or interface at 0 K isn't a real one, which is more disordered and has many routes.", "lab_check": "This sort missed its lab check, of activation energies in metals. Differences between guests in one metal were off by 0.41 eV, or 148% of their measured size. Differences between metals' self-diffusion were off by 0.50 eV, or 54% of their measured size. Most guests' measurements are of the triple product, which includes segregation, and were compared with the route's top over the guest in the perfect crystal. The median of three of our higher-energy boundaries stood for a polycrystal. Each was taken in its easiest direction, though a real polycrystal needs the harder ones too.", "clean_boundary": {"method": "r²SCAN", "crystal": "fcc", "sigma": 9, "disorientation_deg": 38.94, "energy_J_m2": 1.63, "excess_volume_A": 0.31, "work_of_separation_J_m2": 4.76, "roomiest_hole_radius_A": 2.07, "roomiest_hole_radius_in_the_bulk_A": 1.92, "repeat_in_coincidence_cells": 1, "found_by": "A search of 18,417 trials on interatomic potentials, ranked by the learned PET-MAD, varied the grains' slide, the boundary's number of atoms and its repeat, at the crystal's composition. r²SCAN relaxed the lowest candidates, and this is the lowest of those that ended soundly, or the simplest that ties with it. Another form lies within 3% of its energy."}, "in_the_perfect_crystal": [{"defect": "Ta on a site", "searched": {"PET-MAD": {"starts": 5, "forms": 1}, "r²SCAN": {"forms": 1}}, "forms": [{"form": "A", "Ta": {"neighbours_A": {"Ir": [2.72, 2.72, 2.72, 2.72, 2.72, 2.72, 2.72, 2.72, 2.72, 2.72, 2.72, 2.72]}, "next_atom_beyond_those_A": 3.84, "Voronoi_volume_A3": 14.2, "from_the_nearest_Ir_site_A": 0.0, "Bader_charge_e": 1.77}, "over_the_lowest_form_eV": {"r²SCAN": 0.0}}], "lowest_form_over_the_lowest_state_of_Ta_here_eV": {"r²SCAN": 0.0, "PBEsol": 0.0, "RPBE": 0.0}}, {"defect": "Ta in place of Ir, with one Ir vacancy", "searched": {"PET-MAD": {"starts": 20, "forms": 5, "paths": 15}, "r²SCAN": {"forms": 3, "paths": 2, "further_tops_looked_at": 2}}, "forms": [{"form": "A", "Ta": {"neighbours_A": {"Ir": [2.7, 2.7, 2.7, 2.7, 2.72, 2.72, 2.73, 2.74, 2.74, 2.74, 2.74, 2.78]}, "next_atom_beyond_those_A": 3.81, "Voronoi_volume_A3": 14.3, "from_the_nearest_Ir_site_A": 0.05, "Bader_charge_e": 1.78}, "emptiest_Ir_site_before_it_was_emptied": {"neighbours_A": {"Ir": [2.72, 2.72, 2.72, 2.72, 2.72, 2.72, 2.72, 2.72, 2.72, 2.72, 2.72, 2.72]}, "next_atom_beyond_those_A": 3.84, "Voronoi_volume_A3": 14.2}, "nearest_atom_to_that_site_now_A": 2.66, "Ta_to_that_A": 5.39, "over_the_lowest_form_eV": {"r²SCAN": 0.0}}, {"form": "B", "Ta": {"neighbours_A": {"Ir": [2.71, 2.71, 2.71, 2.72, 2.72, 2.72, 2.72, 2.72, 2.72, 2.72, 2.74, 2.74]}, "next_atom_beyond_those_A": 3.84, "Voronoi_volume_A3": 14.2, "from_the_nearest_Ir_site_A": 0.0, "Bader_charge_e": 1.76}, "emptiest_Ir_site_before_it_was_emptied": {"neighbours_A": {"Ir": [2.72, 2.72, 2.72, 2.72, 2.72, 2.72, 2.72, 2.72, 2.72, 2.72, 2.72, 2.72]}, "next_atom_beyond_those_A": 3.84, "Voronoi_volume_A3": 14.2}, "nearest_atom_to_that_site_now_A": 2.67, "Ta_to_that_A": 4.71, "over_the_lowest_form_eV": {"r²SCAN": 0.24}}, {"form": "C", "Ta": {"neighbours_A": {"Ir": [2.67, 2.67, 2.67, 2.67, 2.71, 2.71, 2.76, 2.76, 2.76, 2.76, 2.78]}, "next_atom_beyond_those_A": 3.74, "Voronoi_volume_A3": 15.4, "from_the_nearest_Ir_site_A": 0.09, "Bader_charge_e": 1.77}, "emptiest_Ir_site_before_it_was_emptied": {"neighbours_A": {"Ir": [2.72, 2.72, 2.72, 2.72, 2.72, 2.72, 2.72, 2.72, 2.72, 2.72, 2.72, 2.72]}, "next_atom_beyond_those_A": 3.84, "Voronoi_volume_A3": 14.2}, "nearest_atom_to_that_site_now_A": 2.63, "Ta_to_that_A": 2.63, "over_the_lowest_form_eV": {"r²SCAN": 0.24}}], "lowest_form_over_the_lowest_state_of_Ta_here_eV": {"r²SCAN": 1.54, "PBEsol": 1.79, "RPBE": 1.46}, "main_hops": [{"hop": 1, "between_forms": ["C", "C"], "atoms_that_move_A": [["Ta", 2.54]], "Ta_at_the_top": {"neighbours_A": {"Ir": [2.49, 2.49, 2.49, 2.49, 2.95, 2.95, 2.95, 2.95]}, "next_atom_beyond_those_A": 3.58, "Voronoi_volume_A3": 17.9, "Bader_charge_e": 1.77}, "top_over_its_two_ends_eV": {"r²SCAN": [2.39, 2.39]}, "top_over_the_lowest_form_eV": {"r²SCAN": 2.62}}, {"hop": 2, "between_forms": ["C", "B"], "atoms_that_move_A": [["Ir", 2.66]], "Ir_at_the_top": {"neighbours_A": {"Ir": [2.49, 2.49, 2.49, 2.5, 2.86, 2.91, 2.91, 2.96]}, "next_atom_beyond_those_A": 3.53, "Voronoi_volume_A3": 17.8, "Bader_charge_e": 0.06}, "top_over_its_two_ends_eV": {"r²SCAN": [2.6, 2.6]}, "top_over_the_lowest_form_eV": {"r²SCAN": 2.84}}], "lowest_route_in_any_direction": {"hops_in_a_repeat": 7, "repeat_A": 2.72, "highest_hop": 2, "migration_barrier_eV": {"r²SCAN": 2.84, "PBEsol": 2.95, "RPBE": 2.65}}}, {"defect": "Ta as an interstitial, or on a site beside an interstitial Ir atom", "not_calculated": "The learned potential put this defect's forms, and any routes that it found, over 1 eV above another's."}], "at_the_boundary": [{"defect": "Ta on a site", "searched": {"PET-MAD": {"starts": 35, "forms": 19}, "r²SCAN": {"forms": 2}}, "forms": [{"form": "A", "Ta": {"height_A": 0.75, "neighbours_A": {"Ir": [2.67, 2.67, 2.71, 2.71, 2.75, 2.75, 2.76, 2.76, 2.86, 2.87, 3.04, 3.04]}, "next_atom_beyond_those_A": 3.78, "Voronoi_volume_A3": 15.5, "from_the_nearest_Ir_site_A": 0.24, "Bader_charge_e": 1.78}, "over_the_lowest_form_eV": {"r²SCAN": 0.0}}, {"form": "B", "Ta": {"height_A": 1.97, "neighbours_A": {"Ir": [2.68, 2.71, 2.71, 2.74, 2.74, 2.82, 2.85, 2.85, 2.86, 2.92, 2.92, 3.28, 3.29]}, "next_atom_beyond_those_A": 3.76, "Voronoi_volume_A3": 16.1, "from_the_nearest_Ir_site_A": 0.24, "Bader_charge_e": 1.8}, "over_the_lowest_form_eV": {"r²SCAN": 0.03}}], "lowest_form_over_the_lowest_state_of_Ta_here_eV": {"r²SCAN": 0.0, "PBEsol": 0.0, "RPBE": 0.0}}, {"defect": "Ta in place of Ir, with one Ir vacancy", "searched": {"PET-MAD": {"starts": 292, "forms": 280, "paths": 489}, "r²SCAN": {"forms": 27, "paths": 17, "further_tops_looked_at": 14}}, "forms": [{"form": "A", "Ta": {"height_A": 1.95, "neighbours_A": {"Ir": [2.68, 2.71, 2.72, 2.76, 2.76, 2.81, 2.85, 2.85, 2.87, 2.93, 2.93, 3.2, 3.23]}, "next_atom_beyond_those_A": 3.77, "Voronoi_volume_A3": 16.1, "from_the_nearest_Ir_site_A": 0.27, "Bader_charge_e": 1.79}, "emptiest_Ir_site_before_it_was_emptied": {"height_A": 0.51, "neighbours_A": {"Ir": [2.61, 2.61, 2.61, 2.61, 2.69, 2.69, 2.72, 2.72, 2.87, 2.87, 2.93]}, "next_atom_beyond_those_A": 3.62, "Voronoi_volume_A3": 15.0}, "nearest_atom_to_that_site_now_A": 2.48, "Ta_to_that_A": 5.13, "over_the_lowest_form_eV": {"r²SCAN": 0.0}}, {"form": "B", "Ta": {"height_A": 1.74, "neighbours_A": {"Ir": [2.7, 2.75, 2.75, 2.78, 2.78, 2.82, 2.82, 2.92, 2.92]}, "next_atom_beyond_those_A": 3.22, "Voronoi_volume_A3": 17.7, "from_the_nearest_Ir_site_A": 0.62, "Bader_charge_e": 1.8}, "emptiest_Ir_site_before_it_was_emptied": {"height_A": 1.62, "neighbours_A": {"Ir": [2.61, 2.61, 2.63, 2.63, 2.68, 2.68, 2.7, 2.72, 2.72, 2.77, 2.77]}, "next_atom_beyond_those_A": 3.67, "Voronoi_volume_A3": 14.3}, "nearest_atom_to_that_site_now_A": 2.22, "Ta_to_that_A": 2.22, "over_the_lowest_form_eV": {"r²SCAN": 0.06}}, {"form": "C", "Ta": {"height_A": 1.95, "neighbours_A": {"Ir": [2.66, 2.69, 2.74, 2.76, 2.76, 2.8, 2.84, 2.86, 2.9, 2.93, 2.96, 3.16, 3.21]}, "next_atom_beyond_those_A": 3.75, "Voronoi_volume_A3": 16.1, "from_the_nearest_Ir_site_A": 0.29, "Bader_charge_e": 1.79}, "emptiest_Ir_site_before_it_was_emptied": {"height_A": 1.62, "neighbours_A": {"Ir": [2.61, 2.61, 2.63, 2.63, 2.68, 2.68, 2.7, 2.72, 2.72, 2.77, 2.77]}, "next_atom_beyond_those_A": 3.67, "Voronoi_volume_A3": 14.3}, "nearest_atom_to_that_site_now_A": 2.5, "Ta_to_that_A": 3.7, "over_the_lowest_form_eV": {"r²SCAN": 0.12}}, {"form": "D", "Ta": {"height_A": 1.99, "neighbours_A": {"Ir": [2.7, 2.71, 2.76, 2.77, 2.8, 2.83, 2.85, 2.87, 2.89, 2.92, 3.22, 3.31]}, "next_atom_beyond_those_A": 3.74, "Voronoi_volume_A3": 18.0, "from_the_nearest_Ir_site_A": 0.23, "Bader_charge_e": 1.79}, "emptiest_Ir_site_before_it_was_emptied": {"height_A": 2.2, "neighbours_A": {"Ir": [2.7, 2.7, 2.7, 2.72, 2.72, 2.74, 2.75, 2.75, 2.77, 2.77, 3.0]}, "next_atom_beyond_those_A": 3.62, "Voronoi_volume_A3": 15.8}, "nearest_atom_to_that_site_now_A": 2.66, "Ta_to_that_A": 2.67, "over_the_lowest_form_eV": {"r²SCAN": 0.25}}, {"form": "E", "Ta": {"height_A": 1.95, "neighbours_A": {"Ir": [2.68, 2.71, 2.73, 2.79, 2.81, 2.82, 2.83, 2.85, 2.87, 2.91, 2.91, 3.0, 3.13]}, "next_atom_beyond_those_A": 3.81, "Voronoi_volume_A3": 15.8, "from_the_nearest_Ir_site_A": 0.26, "Bader_charge_e": 1.78}, "emptiest_Ir_site_before_it_was_emptied": {"height_A": 0.78, "neighbours_A": {"Ir": [2.65, 2.67, 2.67, 2.69, 2.69, 2.72, 2.72, 2.83, 2.83, 2.84, 3.0]}, "next_atom_beyond_those_A": 3.8, "Voronoi_volume_A3": 15.6}, "nearest_atom_to_that_site_now_A": 2.19, "Ta_to_that_A": 3.87, "over_the_lowest_form_eV": {"r²SCAN": 0.47}}, {"form": "F", "Ta": {"height_A": 1.6, "neighbours_A": {"Ir": [2.59, 2.6, 2.67, 2.72, 2.72, 2.73, 2.74, 2.78, 2.78, 2.85, 2.86]}, "next_atom_beyond_those_A": 3.47, "Voronoi_volume_A3": 15.5, "from_the_nearest_Ir_site_A": 0.11, "Bader_charge_e": 1.78}, "emptiest_Ir_site_before_it_was_emptied": {"height_A": 0.51, "neighbours_A": {"Ir": [2.61, 2.61, 2.61, 2.61, 2.69, 2.69, 2.72, 2.72, 2.87, 2.87, 2.93]}, "next_atom_beyond_those_A": 3.62, "Voronoi_volume_A3": 15.0}, "nearest_atom_to_that_site_now_A": 2.5, "Ta_to_that_A": 2.79, "over_the_lowest_form_eV": {"r²SCAN": 0.71}}, {"form": "G", "Ta": {"height_A": 0.59, "neighbours_A": {"Ir": [2.59, 2.64, 2.65, 2.66, 2.67, 2.69, 2.72, 2.82, 2.86, 2.98]}, "next_atom_beyond_those_A": 3.63, "Voronoi_volume_A3": 16.3, "from_the_nearest_Ir_site_A": 0.11, "Bader_charge_e": 1.74}, "emptiest_Ir_site_before_it_was_emptied": {"height_A": 2.72, "neighbours_A": {"Ir": [2.61, 2.61, 2.64, 2.65, 2.65, 2.66, 2.66, 2.66, 2.72, 2.72, 2.84]}, "next_atom_beyond_those_A": 3.71, "Voronoi_volume_A3": 14.2}, "nearest_atom_to_that_site_now_A": 2.5, "Ta_to_that_A": 2.5, "over_the_lowest_form_eV": {"r²SCAN": 0.73}}, {"form": "H", "Ta": {"height_A": 0.46, "neighbours_A": {"Ir": [2.59, 2.6, 2.61, 2.62, 2.64, 2.66, 2.75, 2.78, 2.93, 2.93]}, "next_atom_beyond_those_A": 3.49, "Voronoi_volume_A3": 15.7, "from_the_nearest_Ir_site_A": 0.09, "Bader_charge_e": 1.74}, "emptiest_Ir_site_before_it_was_emptied": {"height_A": 1.7, "neighbours_A": {"Ir": [2.61, 2.61, 2.66, 2.69, 2.69, 2.72, 2.72, 2.72, 2.72, 2.87, 2.87, 2.89]}, "next_atom_beyond_those_A": 3.67, "Voronoi_volume_A3": 14.3}, "nearest_atom_to_that_site_now_A": 2.49, "Ta_to_that_A": 2.95, "over_the_lowest_form_eV": {"r²SCAN": 0.93}}], "lowest_form_over_the_lowest_state_of_Ta_here_eV": {"r²SCAN": 1.25, "PBEsol": 1.41, "RPBE": 1.14}, "main_hops": [{"hop": 1, "between_forms": ["D", "D"], "atoms_that_move_A": [["Ta", 2.6]], "Ta_at_the_top": {"height_A": 1.69, "neighbours_A": {"Ir": [2.64, 2.75, 2.77, 2.77, 2.79, 2.85, 2.98, 3.02, 3.1, 3.2]}, "next_atom_beyond_those_A": 3.37, "Voronoi_volume_A3": 19.8, "Bader_charge_e": 1.78}, "top_over_its_two_ends_eV": {"r²SCAN": [0.85, 0.85]}, "top_over_the_lowest_form_eV": {"r²SCAN": 1.1}}, {"hop": 2, "between_forms": ["one that isn't listed", "one that isn't listed"], "atoms_that_move_A": [["Ir", 2.46]], "Ir_at_the_top": {"height_A": 0.31, "neighbours_A": {"Ir": [2.48, 2.63, 2.7, 2.81, 2.83], "Ta": [2.57]}, "next_atom_beyond_those_A": 3.24, "Voronoi_volume_A3": 19.0, "Bader_charge_e": -0.17}, "top_over_the_lowest_form_eV": {"r²SCAN": 1.35}}, {"hop": 3, "between_forms": ["D", "E"], "atoms_that_move_A": [["Ir", 2.84]], "Ir_at_the_top": {"height_A": 0.07, "neighbours_A": {"Ir": [2.6, 2.61, 2.63, 2.65, 2.7, 2.79, 3.05], "Ta": [3.2]}, "next_atom_beyond_those_A": 3.3, "Voronoi_volume_A3": 18.9, "Bader_charge_e": -0.03}, "top_over_its_two_ends_eV": {"r²SCAN": [1.15, 0.92]}, "top_over_the_lowest_form_eV": {"r²SCAN": 1.4}}, {"hop": 4, "between_forms": ["F", "H"], "atoms_that_move_A": [["Ta", 2.87]], "Ta_at_the_top": {"height_A": 0.97, "neighbours_A": {"Ir": [2.45, 2.48, 2.55, 2.62, 2.64, 2.81, 2.86, 2.97]}, "next_atom_beyond_those_A": 3.23, "Voronoi_volume_A3": 17.4, "Bader_charge_e": 1.75}, "top_over_its_two_ends_eV": {"r²SCAN": [1.96, 1.75]}, "top_over_the_lowest_form_eV": {"r²SCAN": 2.67}}, {"hop": 5, "between_forms": ["one that isn't listed", "one that isn't listed"], "atoms_that_move_A": [["Ir", 2.71]], "Ir_at_the_top": {"height_A": 1.6, "neighbours_A": {"Ir": [2.53, 2.56, 2.58, 2.62, 2.73, 2.87, 3.04], "Ta": [2.9]}, "next_atom_beyond_those_A": 3.43, "Voronoi_volume_A3": 18.6, "Bader_charge_e": -0.07}, "top_over_the_lowest_form_eV": {"r²SCAN": 2.72}}, {"hop": 6, "between_forms": ["G", "H"], "atoms_that_move_A": [["Ir", 2.52]], "Ir_at_the_top": {"height_A": 2.1, "neighbours_A": {"Ta": [2.52], "Ir": [2.52, 2.55, 2.59, 2.77, 2.79]}, "next_atom_beyond_those_A": 3.12, "Voronoi_volume_A3": 18.2, "Bader_charge_e": -0.18}, "top_over_its_two_ends_eV": {"r²SCAN": [2.04, 1.84]}, "top_over_the_lowest_form_eV": {"r²SCAN": 2.77}}], "lowest_route_along_[1-10]": {"hops_in_a_repeat": 7, "repeat_A": {"[1-10]": 2.72, "[22-1]": 0.0}, "highest_hop": 3, "migration_barrier_eV": {"r²SCAN": 1.4, "PBEsol": 1.44, "RPBE": 1.29}}, "lowest_route_along_[22-1]": {"hops_in_a_repeat": 28, "repeat_A": {"[1-10]": 0.0, "[22-1]": 11.53}, "highest_hop": 6, "migration_barrier_eV": {"r²SCAN": 2.77, "PBEsol": 2.93, "RPBE": 2.58}}}, {"defect": "Ta as an interstitial, or on a site beside an interstitial Ir atom", "not_calculated": "The learned potential put this defect's forms, and any routes that it found, over 1 eV above another's."}], "result": {"in the perfect crystal": {"carried_in_r²SCAN_by": "Ta in place of Ir, with one Ir vacancy", "activation_energy_eV": {"r²SCAN": 4.38, "PBEsol": 4.73, "RPBE": 4.11}}, "along [1-10]": {"carried_in_r²SCAN_by": "Ta in place of Ir, with one Ir vacancy", "activation_energy_eV": {"r²SCAN": 2.64, "PBEsol": 2.86, "RPBE": 2.43}}, "along [22-1]": {"carried_in_r²SCAN_by": "Ta in place of Ir, with one Ir vacancy", "activation_energy_eV": {"r²SCAN": 4.01, "PBEsol": 4.34, "RPBE": 3.72}}, "segregation_energy_eV_negative_if_bound": {"r²SCAN": -0.58, "PBEsol": -0.67, "RPBE": -0.55}, "easiest_top_over_the_lowest_state_in_the_perfect_crystal_eV": {"r²SCAN": 2.07, "PBEsol": 2.19, "RPBE": 1.87}, "easiest_direction_less_the_perfect_crystal_eV": {"r²SCAN": -1.73, "PBEsol": -1.87, "RPBE": -1.68}, "agreement": "The methods agree on the sign. In r²SCAN, PBEsol and RPBE the activation energy is lower along the boundary. They span 0.19 eV, or 10% of the largest.", "with_the_segregation_energy_counted": {"about": "That difference plus the segregation energy is the change in the activation energy of the flux of Ta, while it's dilute and in equilibrium with the perfect crystal. A strongly bound one soon fills its sites, and then gains less.", "easiest_direction_less_the_perfect_crystal_eV": {"r²SCAN": -2.31, "PBEsol": -2.55, "RPBE": -2.24}, "agreement": "The methods agree on the sign. In r²SCAN, PBEsol and RPBE that flux has a lower activation energy along the boundary. They span 0.31 eV, or 12% of the largest."}, "log10_rates": {"about": "The common logarithm of (kT/h) exp(−E/kT), per second, with that activation energy as E. The prefactor is assumed, and entropies and correlation are left out, so it may be off by a few powers of ten.", "at_100_C": {"easiest direction": {"r²SCAN": -22.8, "PBEsol": -25.7, "RPBE": -19.9, "spread": 5.8}, "perfect crystal": {"r²SCAN": -46.3, "PBEsol": -51.0, "RPBE": -42.6, "spread": 8.4}}, "at_400_C": {"easiest direction": {"r²SCAN": -6.6, "PBEsol": -8.3, "RPBE": -5.0, "spread": 3.3}, "perfect crystal": {"r²SCAN": -19.6, "PBEsol": -22.3, "RPBE": -17.6, "spread": 4.7}}}}, "structures": {"of": "Ta in place of Ir, with one Ir vacancy, at the boundary, relaxed in r²SCAN", "cell_A": [[10.8752, 0.0, 0.0], [5.4376, 11.5349, 0.0], [0.0, 0.0, 23.2829]], "boundary_at_z_A": 11.64, "symbols": "Ir Ir Ir Ir Ir Ir Ir Ir Ir Ir Ir Ir Ir Ir Ir Ir Ir Ir Ir Ir Ir Ir Ir Ir Ir Ir Ir Ir Ir Ir Ir Ir Ir Ir Ir Ir Ir Ir Ir Ir Ir Ir Ir Ir Ir Ir Ir Ir Ir Ir Ir Ir Ir Ir Ir Ir Ir Ir Ir Ir Ir Ir Ir Ir Ir Ir Ir Ir Ir Ir Ir Ir Ir Ir Ir Ir Ir Ir Ir Ir Ir Ir Ir Ir Ir Ir Ir Ir Ir Ir Ir Ir Ir Ir Ir Ir Ir Ir Ir Ir Ir Ir Ir Ir Ir Ir Ir Ir Ir Ir Ir Ir Ir Ir Ir Ir Ir Ir Ir Ir Ir Ir Ir Ir Ir Ir Ir Ir Ir Ir Ir Ir Ir Ir Ir Ir Ir Ir Ir Ir Ir Ir Ir Ir Ir Ir Ir Ir Ir Ir Ir Ir Ir Ir Ir Ir Ir Ir Ir Ir Ir Ir Ir Ir Ir Ir Ir Ir Ir Ir Ir Ir Ir Ir Ir Ir Ir Ir Ir Ir Ir Ir Ir Ir Ir Ir Ir Ir Ir Ir Ir Ir Ir Ir Ir Ir Ir Ir Ta", "lowest_form_A": [[2.04, 9.46, 0.51], [0.68, 4.57, 0.57], [0.68, 0.23, 0.78], [0.68, 7.23, 1.7], [2.04, 2.5, 1.78], [2.04, 4.4, 21.48], [0.68, 8.8, 21.66], [2.04, 1.82, 22.41], [2.04, 6.69, 22.83], [4.76, 9.46, 0.51], [3.4, 4.57, 0.57], [3.4, 0.23, 0.78], [3.4, 7.23, 1.7], [4.76, 2.5, 1.78], [4.76, 4.4, 21.48], [3.4, 8.8, 21.66], [4.76, 1.82, 22.41], [4.76, 6.69, 22.83], [7.48, 9.46, 0.51], [6.12, 4.57, 0.57], [6.12, 0.23, 0.78], [6.12, 7.23, 1.7], [7.48, 2.5, 1.78], [7.48, 4.4, 21.48], [6.12, 8.8, 21.66], [7.48, 1.82, 22.41], [7.48, 6.69, 22.83], [10.2, 9.46, 0.51], [8.84, 4.57, 0.57], [8.84, 0.23, 0.78], [8.84, 7.23, 1.7], [10.2, 2.5, 1.78], [10.2, 4.4, 21.48], [8.84, 8.8, 21.66], [10.2, 1.82, 22.41], [10.2, 6.69, 22.83], [0.68, 9.7, 2.73], [2.04, 5.19, 2.88], [0.68, 0.73, 3.4], [2.04, 7.77, 3.96], [0.68, 3.28, 4.19], [2.04, 10.39, 4.9], [0.68, 5.85, 5.2], [2.05, 1.38, 5.66], [0.68, 8.45, 6.21], [2.04, 3.9, 6.47], [0.68, 10.99, 7.15], [2.05, 6.52, 7.49], [0.69, 1.97, 7.93], [2.04, 9.06, 8.52], [0.67, 4.6, 8.62], [0.68, 7.14, 9.82], [2.05, 2.84, 10.04], [0.69, 9.68, 10.8], [0.68, 4.9, 11.18], [0.69, 1.89, 12.07], [2.04, 7.01, 12.19], [2.01, 11.27, 12.44], [2.04, 4.28, 13.3], [0.68, 9.02, 13.47], [2.04, 1.83, 14.32], [0.68, 6.32, 14.51], [2.04, 10.82, 15.03], [0.68, 3.75, 15.57], [2.04, 8.24, 15.82], [0.68, 1.16, 16.51], [2.04, 5.67, 16.83], [0.68, 10.16, 17.26], [2.04, 3.09, 17.84], [0.68, 7.62, 18.1], [2.05, 0.56, 18.74], [0.68, 5.01, 19.12], [2.04, 9.57, 19.54], [0.68, 2.49, 20.15], [2.04, 6.95, 20.28], [0.68, 11.44, 21.08], [3.4, 9.7, 2.73], [4.76, 5.19, 2.88], [3.4, 0.72, 3.41], [4.76, 7.78, 3.96], [3.4, 3.27, 4.19], [4.75, 10.39, 4.88], [3.4, 5.85, 5.2], [4.76, 1.37, 5.66], [3.4, 8.45, 6.21], [4.77, 3.91, 6.46], [3.4, 10.99, 7.15], [4.77, 6.54, 7.48], [3.41, 1.97, 7.95], [4.76, 9.06, 8.52], [3.41, 4.59, 8.63], [4.75, 0.09, 9.5], [3.4, 7.13, 9.82], [3.38, 9.67, 10.78], [3.41, 4.89, 11.18], [3.36, 1.86, 12.07], [4.76, 7.0, 12.2], [4.74, 11.22, 12.44], [4.77, 4.29, 13.3], [3.4, 9.03, 13.48], [4.79, 1.82, 14.23], [3.4, 6.33, 14.51], [4.76, 10.81, 15.04], [3.41, 3.74, 15.56], [4.76, 8.24, 15.82], [3.41, 1.16, 16.48], [4.76, 5.68, 16.82], [3.39, 10.16, 17.26], [4.76, 3.09, 17.83], [3.4, 7.62, 18.1], [4.76, 0.56, 18.76], [3.4, 5.01, 19.11], [4.76, 9.58, 19.54], [3.4, 2.49, 20.15], [4.76, 6.95, 20.28], [3.4, 11.44, 21.06], [6.12, 9.7, 2.73], [7.48, 5.19, 2.88], [6.12, 0.73, 3.39], [7.48, 7.78, 3.97], [6.12, 3.27, 4.19], [7.48, 10.39, 4.91], [6.12, 5.84, 5.2], [7.48, 1.37, 5.66], [6.12, 8.47, 6.22], [7.47, 3.9, 6.47], [6.13, 10.99, 7.19], [7.48, 6.51, 7.47], [6.12, 1.96, 7.98], [7.48, 9.08, 8.55], [6.12, 4.57, 8.65], [7.47, 0.12, 9.52], [6.12, 7.1, 9.8], [7.46, 2.76, 10.1], [6.08, 9.61, 10.81], [6.12, 4.86, 11.19], [4.78, 2.76, 10.11], [7.48, 7.05, 12.16], [7.48, 11.14, 12.44], [7.47, 4.28, 13.3], [6.11, 9.0, 13.51], [7.44, 1.82, 14.25], [6.12, 6.32, 14.5], [7.48, 10.82, 15.08], [6.12, 3.73, 15.54], [7.48, 8.24, 15.82], [6.12, 1.16, 16.49], [7.48, 5.68, 16.82], [6.11, 10.16, 17.27], [7.48, 3.09, 17.83], [6.12, 7.62, 18.1], [7.47, 0.56, 18.76], [6.12, 5.01, 19.12], [7.48, 9.58, 19.54], [6.12, 2.49, 20.15], [7.48, 6.95, 20.28], [6.12, 11.44, 21.06], [8.84, 9.7, 2.73], [10.2, 5.19, 2.88], [8.83, 0.73, 3.4], [10.19, 7.77, 3.96], [8.84, 3.27, 4.19], [10.2, 10.39, 4.88], [8.84, 5.84, 5.2], [10.2, 1.37, 5.66], [8.83, 8.46, 6.22], [10.19, 3.91, 6.46], [8.83, 10.99, 7.19], [10.18, 6.53, 7.49], [8.82, 1.96, 7.95], [10.2, 9.06, 8.52], [8.83, 4.58, 8.64], [10.21, 0.07, 9.47], [8.84, 7.11, 9.8], [10.19, 2.77, 10.04], [8.87, 9.62, 10.81], [8.83, 4.87, 11.19], [8.86, 1.96, 12.11], [10.19, 6.99, 12.21], [10.23, 11.24, 12.45], [10.19, 4.28, 13.32], [8.84, 9.02, 13.51], [10.2, 1.83, 14.33], [8.84, 6.33, 14.51], [10.2, 10.82, 15.04], [8.83, 3.74, 15.56], [10.2, 8.24, 15.82], [8.82, 1.17, 16.49], [10.2, 5.68, 16.83], [8.85, 10.16, 17.27], [10.19, 3.09, 17.84], [8.84, 7.62, 18.1], [10.19, 0.56, 18.74], [8.83, 5.01, 19.12], [10.2, 9.57, 19.54], [8.84, 2.49, 20.15], [10.2, 6.95, 20.28], [8.84, 11.44, 21.07], [2.04, 0.18, 9.69]], "top_of_the_easiest_route_A": [[2.04, 9.46, 0.51], [0.68, 4.57, 0.57], [0.68, 0.23, 0.78], [0.68, 7.23, 1.7], [2.04, 2.5, 1.78], [2.04, 4.4, 21.48], [0.68, 8.8, 21.66], [2.04, 1.82, 22.41], [2.04, 6.69, 22.83], [4.76, 9.46, 0.51], [3.4, 4.57, 0.57], [3.4, 0.23, 0.78], [3.4, 7.23, 1.7], [4.76, 2.5, 1.78], [4.76, 4.4, 21.48], [3.4, 8.8, 21.66], [4.76, 1.82, 22.41], [4.76, 6.69, 22.83], [7.48, 9.46, 0.51], [6.12, 4.57, 0.57], [6.12, 0.23, 0.78], [6.12, 7.23, 1.7], [7.48, 2.5, 1.78], [7.48, 4.4, 21.48], [6.12, 8.8, 21.66], [7.48, 1.82, 22.41], [7.48, 6.69, 22.83], [10.2, 9.46, 0.51], [8.84, 4.57, 0.57], [8.84, 0.23, 0.78], [8.84, 7.23, 1.7], [10.2, 2.5, 1.78], [10.2, 4.4, 21.48], [8.84, 8.8, 21.66], [10.2, 1.82, 22.41], [10.2, 6.69, 22.83], [0.68, 9.69, 2.72], [2.04, 5.18, 2.87], [0.68, 0.71, 3.39], [2.04, 7.76, 3.96], [0.68, 3.26, 4.18], [2.04, 10.37, 4.89], [0.68, 5.82, 5.19], [2.04, 1.36, 5.63], [0.67, 8.45, 6.21], [2.04, 3.89, 6.46], [0.66, 10.97, 7.17], [2.04, 6.51, 7.48], [0.69, 1.93, 7.91], [2.02, 9.06, 8.52], [0.68, 4.56, 8.62], [0.68, 7.08, 9.78], [2.04, 2.78, 10.01], [0.7, 9.54, 10.82], [0.67, 4.86, 11.19], [0.69, 2.01, 12.13], [2.04, 7.0, 12.17], [1.94, 11.32, 12.33], [2.02, 4.33, 13.35], [0.69, 9.03, 13.53], [2.04, 1.82, 14.34], [0.67, 6.37, 14.5], [2.02, 10.84, 15.01], [0.68, 3.76, 15.59], [2.04, 8.27, 15.83], [0.68, 1.16, 16.53], [2.04, 5.69, 16.83], [0.68, 10.17, 17.27], [2.04, 3.1, 17.85], [0.68, 7.64, 18.1], [2.04, 0.57, 18.78], [0.68, 5.02, 19.12], [2.04, 9.58, 19.53], [0.68, 2.49, 20.16], [2.04, 6.95, 20.28], [0.68, 11.44, 21.08], [3.4, 9.69, 2.73], [4.76, 5.18, 2.87], [3.4, 0.71, 3.39], [4.76, 7.76, 3.97], [3.4, 3.26, 4.18], [4.75, 10.37, 4.88], [3.4, 5.84, 5.19], [4.76, 1.35, 5.65], [3.4, 8.45, 6.22], [4.77, 3.9, 6.45], [3.4, 10.97, 7.15], [4.77, 6.52, 7.48], [3.4, 1.96, 7.88], [4.76, 9.05, 8.52], [3.42, 4.58, 8.63], [3.4, 7.12, 9.8], [4.75, 2.66, 10.01], [3.39, 9.68, 10.78], [3.4, 4.87, 11.18], [3.36, 2.2, 12.16], [4.76, 6.99, 12.19], [4.74, 11.3, 12.39], [4.76, 4.3, 13.34], [3.4, 9.07, 13.44], [4.76, 1.82, 14.36], [3.4, 6.36, 14.5], [4.76, 10.83, 15.03], [3.4, 3.76, 15.59], [4.76, 8.27, 15.82], [3.4, 1.16, 16.53], [4.76, 5.69, 16.83], [3.4, 10.17, 17.26], [4.76, 3.1, 17.86], [3.4, 7.64, 18.1], [4.76, 0.57, 18.78], [3.4, 5.02, 19.12], [4.76, 9.57, 19.54], [3.4, 2.49, 20.16], [4.76, 6.95, 20.28], [3.4, 11.44, 21.08], [6.12, 9.69, 2.73], [7.48, 5.18, 2.87], [6.12, 0.71, 3.39], [7.48, 7.76, 3.97], [6.12, 3.26, 4.17], [7.48, 10.37, 4.9], [6.12, 5.83, 5.19], [7.48, 1.36, 5.62], [6.13, 8.45, 6.22], [7.47, 3.88, 6.46], [6.14, 10.97, 7.18], [7.48, 6.49, 7.47], [6.12, 1.94, 7.9], [7.5, 9.08, 8.54], [6.1, 4.56, 8.64], [7.39, 0.06, 9.46], [6.11, 7.1, 9.79], [7.48, 2.72, 10.0], [6.1, 9.63, 10.8], [6.12, 4.86, 11.19], [6.13, 2.19, 12.16], [7.48, 7.05, 12.13], [7.58, 11.23, 12.37], [7.49, 4.32, 13.35], [6.12, 9.07, 13.48], [7.46, 1.82, 14.34], [6.12, 6.36, 14.5], [7.49, 10.83, 15.07], [6.12, 3.76, 15.6], [7.48, 8.26, 15.84], [6.12, 1.16, 16.53], [7.48, 5.69, 16.83], [6.11, 10.17, 17.27], [7.48, 3.1, 17.85], [6.11, 7.64, 18.1], [7.48, 0.57, 18.78], [6.12, 5.02, 19.12], [7.48, 9.58, 19.54], [6.12, 2.49, 20.16], [7.48, 6.96, 20.28], [6.12, 11.44, 21.08], [8.84, 9.69, 2.72], [10.2, 5.18, 2.88], [8.84, 0.72, 3.38], [10.19, 7.77, 3.97], [8.84, 3.26, 4.18], [10.21, 10.37, 4.88], [8.83, 5.82, 5.19], [10.2, 1.36, 5.63], [8.84, 8.46, 6.22], [10.19, 3.9, 6.45], [8.85, 10.99, 7.2], [10.19, 6.52, 7.48], [8.84, 1.92, 7.91], [10.18, 9.07, 8.54], [8.83, 4.55, 8.62], [10.27, 0.06, 9.48], [8.85, 7.04, 9.76], [10.2, 2.73, 10.02], [8.81, 9.42, 10.89], [8.84, 4.84, 11.19], [8.84, 2.09, 12.15], [10.2, 7.07, 12.16], [10.14, 11.58, 11.57], [10.2, 4.29, 13.34], [8.83, 9.02, 13.57], [10.2, 1.83, 14.35], [8.84, 6.36, 14.5], [10.2, 10.84, 15.02], [8.84, 3.76, 15.59], [10.2, 8.28, 15.82], [8.84, 1.16, 16.53], [10.2, 5.69, 16.83], [8.84, 10.17, 17.28], [10.19, 3.1, 17.85], [8.84, 7.63, 18.1], [10.19, 0.57, 18.78], [8.84, 5.02, 19.13], [10.2, 9.58, 19.54], [8.84, 2.49, 20.16], [10.2, 6.96, 20.28], [8.84, 11.44, 21.08], [2.17, 0.09, 9.62]]}, "run_times": ["search for forms and paths on the learned potential PET-MAD, 15 runs (107 to 200 atoms): 2 to 3,888 s each on 8 vCPUs (AMD EPYC, Intel Xeon).", "search for forms and paths on the learned potential PET-MAD, 2 runs (199 to 201 atoms): 4,573 to 16,111 s each on 16 vCPUs (AMD EPYC, Intel Xeon).", "force constants on the learned potential PET-MAD, from which DFT's optimiser starts, 17 runs (199 to 200 atoms): 66 to 457 s each on 8 vCPUs (AMD EPYC, Intel Xeon).", "r²SCAN relaxations of forms, paths and saddles in the DFT code, 19 runs (199 to 200 atoms): 19 to 186 s each on one H100.", "r²SCAN single point, with a search for lower electronic states, in the DFT code, 22 runs (107 to 200 atoms): 42 to 99 s each on one H100.", "PBEsol stresses of the perfect crystal, for its lattice, in the DFT code (1 atoms): 5 s on 16 vCPUs (AMD EPYC).", "PBEsol single point, with a search for lower electronic states, in the DFT code, 7 runs (199 to 200 atoms): 30 to 35 s each on one H100.", "RPBE stresses of the perfect crystal, for its lattice, in the DFT code (1 atoms): 5 s on 16 vCPUs (AMD EPYC).", "RPBE single point, with a search for lower electronic states, in the DFT code, 7 runs (199 to 200 atoms): 31 to 44 s each on one H100.", "r²SCAN single point, with a search for lower electronic states, in the DFT code, 2 runs (108 to 200 atoms): 49 to 76 s each on one H200.", "PBEsol single point, with a search for lower electronic states, in the DFT code (200 atoms): 31 s on one H200.", "RPBE single point, with a search for lower electronic states, in the DFT code (200 atoms): 30 s on one H200.", "r²SCAN relaxations of forms, paths and saddles in the DFT code, 6 runs (107 to 108 atoms): 319 to 1,277 s each on 8 vCPUs (AMD EPYC 9755, Intel Xeon).", "PBEsol single point, with a search for lower electronic states, in the DFT code, 4 runs (107 to 108 atoms): 190 to 259 s each on 8 vCPUs (AMD EPYC, AMD EPYC 9755).", "RPBE single point, with a search for lower electronic states, in the DFT code, 4 runs (107 to 108 atoms): 258 to 408 s each on 8 vCPUs (AMD EPYC, AMD EPYC 9755)."]}